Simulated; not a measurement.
{"formula": "Ag3TeS3", "space_group": "P2_1/m", "property": "Bader charges", "method": {"name": "r²SCAN, with Bader's analysis of the density", "program": "our DFT code", "known_error": "In our tests on over 100 crystals, our DFT code's and VASP's mean charges of an element differed by 0.01 e in the median, and by about 0.3 e at most, in perchlorates, where our DFT code's match a calculation with all the electrons."}, "notes": ["Sites are numbered by element in the order of the structure's list, and are given only where an element's atoms differ by 0.05 e or more.", "A Bader charge is not an oxidation state: in a salt it's usually smaller, and in an alloy it also counts how the atoms share the space.", "Our own script averages the atoms' charges, and gives any maximum of the density on a bond between two like atoms of a non-metal or metalloid to those atoms.", "Electrons between the atoms, as in an electride, count as an atom's unless the density has a maximum there.", "The values leave out spin–orbit coupling."], "values": {"mean_charges_e": {"Ag": 0.48, "Te": 0.57, "S": -0.67}, "charges_of_unlike_sites_e": {"Ag1": 0.45, "Ag2": 0.51, "Ag3": 0.47, "S1": -0.67, "S2": -0.69, "S3": -0.64}, "mean_basin_volumes_Å3": {"Ag": 20.6, "Te": 32.6, "S": 23.0}}, "structure": {"cell": {"a": 8.118, "b": 4.85, "c": 8.375, "beta": 97.95}, "sites": [["Ag", "2e", 0.0534, 0.25, 0.1748], ["Ag", "2e", 0.1488, 0.25, 0.6069], ["Ag", "2e", 0.6688, 0.25, 0.1023], ["Te", "2e", 0.6152, 0.25, 0.6361], ["S", "2e", 0.3988, 0.25, 0.8183], ["S", "2e", 0.8446, 0.25, 0.8654], ["S", "2e", 0.8841, 0.25, 0.4142]], "relaxed_in": "r²SCAN", "starting_structure": "a calculated one from the Alexandria database"}, "ground_state": {"method": "r²SCAN", "program": "our DFT code", "energy_above_hull_meV_per_atom": 87, "magnetic_order": "none"}, "run_times": {"this_property": ["Our DFT code, r²SCAN single point with Bader charges (14 atoms, 280 k-points): 28 s on 16 vCPUs (AMD EPYC)."]}}